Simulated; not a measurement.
{"formula": "C10H16Ag2I4N4", "space_group": "P-1", "property": "spin–orbit splittings at the band edges", "method": {"name": "r²SCAN with spin–orbit coupling", "program": "dft", "known_error": "In our tests on 11 semiconductors with no atom heavier than tellurium, r²SCAN's split-off energies were typically 5% under the measured ones (in Carrier and Wei, arXiv:cond-mat/0403409), while its gaps are usually too narrow, and its spin splittings have had only one test against measurement (Sakano et al., arXiv:1205.3005)."}, "notes": ["The bands, and so the gap, were made self-consistent with spin–orbit coupling, with no atom moved.", "The crystal has an inversion, which with time reversal keeps every level twofold, so no band's spins are split.", "Coordinates of k are in the reciprocal axes of the conventional cell.", "The remaining notes are on the crystal's structure and ground state.", "r²SCAN+rVV10 puts Cu's and Ag's filled d levels too high, so such a compound's gap is typically 0.6 to 1.1 eV too narrow, and can close.", "With spin–orbit coupling a gap in r²SCAN+rVV10 is usually too narrow, so it needn't be nearer the real one than the gap without."], "caution": "Some of these results are doubtful; see the notes after them.", "structure": {"cell": {"a": 7.045, "b": 7.392, "c": 9.676, "alpha": 87.63, "beta": 86.63, "gamma": 70.91}, "sites": [["Ag", "2i", 0.2048, 0.0095, 0.4969], ["C", "2i", 0.1707, 0.5677, 0.3369], ["C", "2i", 0.2106, 0.5375, 0.0791], ["C", "2i", 0.3142, 0.3983, 0.9898], ["C", "2i", 0.3957, 0.2936, 0.2028], ["C", "2i", 0.4386, 0.9356, 0.9837], ["N", "2i", 0.2643, 0.4699, 0.2104], ["N", "2i", 0.4292, 0.2472, 0.0691], ["H", "2i", 0.0431, 0.5206, 0.3697], ["H", "2i", 0.105, 0.6781, 0.0606], ["H", "2i", 0.1188, 0.721, 0.3141], ["H", "2i", 0.2796, 0.5342, 0.4168], ["H", "2i", 0.3189, 0.3937, 0.8783], ["H", "2i", 0.3316, 0.0021, 0.9046], ["H", "2i", 0.3574, 0.9076, 0.0774], ["H", "2i", 0.4632, 0.203, 0.2892], ["I", "2i", 0.0465, 0.8424, 0.7307], ["I", "2i", 0.4166, 0.2292, 0.6251]], "relaxed_in": "r²SCAN+rVV10", "starting_structure": "a measured one from the Crystallography Open Database"}, "values": {"r²SCAN_gap_without_the_coupling_eV": 2.97, "r²SCAN_gap_with_the_coupling_eV": 2.8, "valence_top_at": "Γ", "conduction_bottom_at": "zone-boundary point k = (0.5, 0.5, 0.5)", "valence_spin_splitting_meV": 0, "valence_spin_splitting_coefficient_α_eV_Å": 0, "conduction_spin_splitting_meV": 0, "conduction_spin_splitting_coefficient_α_eV_Å": 0}, "ground_state": {"method": "r²SCAN+rVV10", "program": "dft", "energy_above_hull_meV_per_atom": 193, "magnetic_order": "none"}, "notes_on_the_results": {"notes": ["Without the coupling, the valence edge at Γ has three levels within 462 meV. With it, the second pair of levels there lies 275 meV lower than the first, and the third 658 meV lower. The closest fit to one threefold level has a split-off energy of 396 meV. That doesn't count as a value, since levels so far apart may be unrelated, and fit by chance.", "Without the coupling, the conduction edge isn't a threefold level that lies clear of the other bands, so it gets no split-off energy."]}, "run_times": {"this_property": ["r²SCAN single point, 2 runs (36 atoms): 9 s (24 k-points) and 21 s (90 k-points) on 16 vCPUs (AMD EPYC).", "r²SCAN single point with band energies, 3 runs (36 atoms, 24 k-points): from 16 s (bands at 15 k-points) to 24 s (bands at 110 k-points) on 16 vCPUs (AMD EPYC), summing to 61 s.", "r²SCAN+SOC single point with band energies (36 atoms, 24 k-points, with a search for the band edges over many further k-points): 26 s on 16 vCPUs (AMD EPYC).", "Together these used 31 vCPU-minutes."]}}